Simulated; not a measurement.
{"formula": "ZrCoRhZn", "space_group": "F-43m", "property": "magnetic ordering temperature, exchange couplings and magnons", "method": {"name": "r²SCAN linear response, with a classical Monte Carlo", "program": "The DFT code and UppASD 6.0.2"}, "notes": ["The spins are turned slightly, with all the electrons free to relax, and the energy is mapped on E = −Σ J e·e over pairs of unit vectors, so a positive J favours parallel spins.", "The model leaves out anisotropy, which can hold a collinear order against a small gain.", "The Curie–Weiss temperature is much rougher than an ordering temperature, and can have the wrong sign where couplings compete.", "A coupling's neighbours are the number of such pairs that an atom of its first site has, on average.", "The remaining notes are on the crystal's structure and ground state.", "r²SCAN puts the magnetic metals Cr, Fe and Co too low in energy beside many of their compounds, so one that has been made can seem unstable, most of all where that element is among its competing phases.", "r²SCAN can give a metal moments that are too large, or that the real one lacks, and can choose the wrong order."], "caution": "Some of these results are doubtful; see the notes after them.", "values": {"neel_temperature_K": null, "mean_field_temperature_K": null, "curie_weiss_temperature_K": -266, "model_keeps_the_order": false, "magnon_bandwidth_meV": null, "mean_spins_by_hirshfeld_partitioning_μB": {"Co": 1.14}, "chief_couplings": [{"pair": "Co–Co", "distance_Å": 4.36, "neighbours": 12, "spins": "67% opposed", "J_meV": -8.0}, {"pair": "Co–Co", "distance_Å": 6.17, "neighbours": 4, "spins": "parallel", "J_meV": 7.4}, {"pair": "Co–Co", "distance_Å": 6.17, "neighbours": 2, "spins": "opposed", "J_meV": -1.3}, {"pair": "Co–Co", "distance_Å": 8.73, "neighbours": 4, "spins": "parallel", "J_meV": -0.9}, {"pair": "Co–Co", "distance_Å": 8.73, "neighbours": 8, "spins": "opposed", "J_meV": -0.5}, {"pair": "Co–Co", "distance_Å": 12.34, "neighbours": 4, "spins": "parallel", "J_meV": 1.8}, {"pair": "Co–Co", "distance_Å": 12.34, "neighbours": 2, "spins": "parallel", "J_meV": -0.7}]}, "structure": {"cell": {"a": 6.17}, "sites": [["Zr", "4a", 0, 0, 0], ["Co", "4c", 0.25, 0.25, 0.25], ["Rh", "4d", 0.75, 0.75, 0.75], ["Zn", "4b", 0.5, 0.5, 0.5]], "relaxed_in": "r²SCAN", "starting_structure": "a calculated one from the Open Quantum Materials Database"}, "ground_state": {"method": "r²SCAN", "program": "dft", "energy_above_hull_meV_per_atom": 60, "magnetic_order": "antiferromagnetic"}, "notes_on_the_results": {"notes": ["In this calculation it is a metal. The spins of Co are given the atoms' own moments, by Hirshfeld's partitioning, since the DFT code's figure for the moment that turns with each is much smaller, or of the other sign. The magnons depend on that choice, and are rough.", "All of one atom's couplings add up to: Co +67.1 meV. In such a sum each counts as positive where it favours this order. The model fades them out between 12 and 24 Å, and each sum is of the faded ones, though the chief couplings are given whole. Pairs that the crystal's symmetry relates have different couplings in this order, which no Heisenberg model on a rigid lattice would give. One cause may be that the order strains the cell, so that the pairs' lengths differ from those listed by up to 0.13 Å. The couplings are therefore averaged for all but the magnons, and then add up to: Co +46.5 meV. In the model, parallel spins lie 58 meV per spin above this order, with the structure held.", "Cooled in UppASD, the model ends in another collinear order, 5.2 meV per spin below this order. That gain is 18.3% of the cooled state's energy. In that state the Co–Co pairs at 4.36 Å that are opposed in this order have a mean cosine of −0.50, and the Co–Co pairs at 4.36 Å that are parallel in this order have a mean cosine of 0.00.", "In a classical Monte Carlo (UppASD) the cooled state orders at 139 K, against 220 K in mean field. Since that state isn't the collinear order that was calculated, neither of its temperatures is given as a value. Couplings from small turns may not hold so far from the calculated order, so they suggest only that turning some spins would lower it. Moments this small change their size as they turn, which the model leaves out, so the temperatures may be wrong by a factor of two or more.", "The response is on a k-mesh of 432 points, with a smearing of 0.1 eV.", "A metal's distant couplings converge slowly. In our test on 142 metals of up to 16 atoms, by the force theorem, a k-mesh 1.5 times as fine, with the couplings faded out by 36 Å, changed the mean-field temperature by a median 1%. It changed those stiffnesses and magnon speeds that we would give as values by a median 3%, and one in ten by over 14%, and it reversed the order's stability against small turns in 9 of the metals.", "The remaining notes are on the crystal's structure and ground state.", "In its magnetic order, a distortion strains the crystal by up to 1.1%, which is averaged out in the structure that is given."]}, "run_times": {"this_property": ["r²SCAN single point (16 atoms, 75 k-points, spin-polarised, light settings): 46 s on 4 vCPUs (Intel Xeon).", "r²SCAN single point with exchange couplings (16 atoms, 432 k-points, spin-polarised): 21 min on 16 vCPUs (Intel Xeon).", "UppASD, classical Heisenberg Monte Carlo temperature scan with the model's ground state and spin waves (4 spins and 1,916 couplings per cell, supercells of some thousands of spins): 8.3 min on 2 vCPUs (AMD EPYC).", "Together these used 5.9 vCPU-hours."]}}